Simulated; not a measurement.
{"formula": "La3IrGa3Si2", "space_group": "P-62m", "property": "Mössbauer parameters", "of": {"nucleus": "193Ir"}, "method": {"name": "r²SCAN", "program": "dft", "known_error": "These runs use's own PAW data, which differ from the ground state's."}, "notes": ["Spin–orbit coupling is left out, which can move the gradients at and beside Ir. In our tests it moved some heavy elements' by next to nothing, and Bi's in Bi₂Se₃ by over half."], "values": {"sites": {"Ir": {"isomer_shift_mm_per_s": 0.4, "quadrupole_splitting_mm_per_s": 0.58, "Vzz_1e21_V_per_m2": 3.79, "asymmetry": 0, "Vzz_axis": "along c"}}}, "structure": {"cell": {"a": 7.243, "c": 4.356}, "sites": [["La", "3f", 0.4096, 0, 0], ["Ir", "1a", 0, 0, 0], ["Ga", "3g", 0.7769, 0, 0.5], ["Si", "2d", "1/3", "2/3", 0.5]], "relaxed_in": "r²SCAN", "starting_structure": "a guess, made by putting other elements into a known structure and scaling its cell"}, "ground_state": {"method": "r²SCAN", "program": "dft", "energy_above_hull_meV_per_atom": 168, "magnetic_order": "none"}, "notes_on_the_results": {"notes": ["The parameters are for atoms at rest. Velocities are for the γ ray of 73 keV. The splitting has the sign of eQVzz, for the ground level's tabulated quadrupole moment Q of +751 mb (Stone, IAEA, INDC(NDS)-0833, 2021).", "By Löwdin's projections in the DFT code, Ir's d orbitals hold 7.96 electrons, and dxy + dx²−y² − (dxz + dyz)/2 − dz² is +0.20, with z along the axis of Vzz. These counts move charge from anions to cations, so they compare only between sites with like neighbours, and to about 0.03 electron. A positive imbalance makes Vzz more positive, but uneven p orbitals, which aren't counted, often outweigh it.", "The isomer shift is against Ir metal, from the density at the nucleus by a straight line that is fitted to the measured shifts of 7 sites. So few sites make the known error itself unsure, and five of them are complex ions, which we calculated in salts of our own choice."]}, "run_times": {"this_property": ["r²SCAN single point with electric field gradients (9 atoms, 2,736 k-points): 1.9 min on 4 vCPUs (Intel Xeon).", "r²SCAN single point with electric field gradients on a coarser k-mesh as a check (9 atoms, 1,215 k-points): 28 s on 4 vCPUs (Intel Xeon).", "r²SCAN single point (9 atoms, 588 k-points): 44 s on 4 vCPUs (AMD EPYC).", "Together these used 13 vCPU-minutes."]}}